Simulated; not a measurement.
{"formula": "Cs3RbAu6S5", "space_group": "P31m", "property": "spin–orbit splittings at the band edges", "method": {"name": "r²SCAN with spin–orbit coupling", "program": "dft", "known_error": "In our tests on 11 semiconductors with no atom heavier than tellurium, r²SCAN's split-off energies were typically 5% under the measured ones (in Carrier and Wei, arXiv:cond-mat/0403409), while its gaps are usually too narrow, and its spin splittings have had only one test against measurement (Sakano et al., arXiv:1205.3005)."}, "notes": ["The bands, and so the gap, were made self-consistent with spin–orbit coupling, with no atom moved.", "Coordinates of k are in the reciprocal axes of the conventional cell.", "The remaining notes are on the crystal's structure and ground state.", "The gap in r²SCAN+rVV10 is typically 20 to 30% too narrow, by our tests."], "structure": {"cell": {"a": 10.279, "c": 5.075}, "sites": [["Cs", "3c", 0.4018, 0, 0], ["Rb", "1a", 0, 0, 0.2799], ["Au", "6d", 0.1702, 0.7211, 0.5214], ["S", "2b", "1/3", "2/3", 0.2966], ["S", "3c", 0.7626, 0, 0.75]], "relaxed_in": "r²SCAN+rVV10", "starting_structure": "a calculated one, made by putting other elements into a structure from the Materials Project or the Crystallography Open Database and relaxing it with the learned potential PET-OMat"}, "values": {"r²SCAN_gap_without_the_coupling_eV": 2.51, "r²SCAN_gap_with_the_coupling_eV": 2.41, "valence_top_at": "M", "conduction_bottom_at": "near k = (0.66, −0.32, 0.04)", "valence_spin_splitting_meV": 0, "valence_spin_splitting_coefficient_α_eV_Å": 0.07, "conduction_spin_splitting_meV": 1}, "ground_state": {"method": "r²SCAN+rVV10", "program": "dft", "energy_above_hull_meV_per_atom": 8, "magnetic_order": "none"}, "notes_on_the_results": {"notes": ["Without the coupling, the valence edge at M has three levels within 299 meV. With it, the second pair of levels there lies 127 meV lower than the first, and the third 298 meV lower. The closest fit to one threefold level has a split-off energy of 31 meV. That doesn't count as a value, since unrelated levels can fit so small an energy by chance.", "Without the coupling, the conduction edge isn't a threefold level that lies clear of the other bands, so it gets no split-off energy.", "Spins at the valence edge: the band's two branches lie within 1 meV of each other. Near M they part by 2αk, with a linear coefficient α of 0.07 eV Å along [0 1 −3], 0.05 along [2 1 0], and next to nothing at right angles to both. The spins turn the opposite way to k as k goes round the point, in Dresselhaus's pattern. Their component along any one axis makes up at most 65% of their squared length, with each direction of k weighted by its splitting squared. The points that are equivalent to it, or nearly, have other axes, and over them all the share is 45%. Rashba's pattern makes up 6% of the spins' squared length, with the same weights.", "Spins at the conduction edge: the band's two branches lie 1.1 meV apart. The edge is a valley away from the k-points at which time reversal makes them meet, so it has no linear coefficient. Of such points the band comes nearest to the edge at M, 105 meV higher, near which its branches part by 2αk, with α of 0.13 eV Å roughly along [0 1 −3], 0.08 along [2 1 0], and next to nothing at right angles to both."]}, "run_times": {"this_property": ["r²SCAN single point, 2 runs (15 atoms): 29 s (24 k-points) and 64 s (128 k-points) on 4 vCPUs (Intel Xeon).", "r²SCAN single point with band energies, 2 runs (15 atoms, 24 k-points): 18 s (bands at 23 k-points) and 22 s (bands at 19 k-points) on 4 vCPUs (AMD EPYC).", "r²SCAN single point with band energies (15 atoms, 24 k-points, bands at 33 k-points): 10 s on 16 vCPUs (AMD EPYC).", "r²SCAN+SOC single point with band energies (15 atoms, 24 k-points, with a search for the band edges over many further k-points): 58 s on 16 vCPUs (AMD EPYC).", "Together these used 27 vCPU-minutes."]}}